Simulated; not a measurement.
{"formula": "Zr3Pt", "space_group": "Cmcm", "property": "relaxed structure and formation energy", "method": {"name": "r²SCAN", "program": "dft", "known_error": "On alloys and other crystals with few anions or none in our tests, it missed measured formation enthalpies by 0.05 eV per atom and volumes by 1.5% on average. Its competing phases and elements may have used any of our builds. Put on one zero, their energies agreed within 0.13 meV per atom in nine of ten, but about one magnetic run in fifty ended in another state."}, "notes": ["A learned potential took the relaxation's first steps, and DFT finished it. No distortion of lower symmetry was looked for, except any that an order of spins or orbitals brings, so the crystal may be unstable against one.", "The values with spin–orbit coupling rest on a further run, with no atom moved. All the others leave it out.", "The hull is built from a list of measured and predicted phases of these elements, in the same method. Most of those were relaxed by a learned potential and then loosely by DFT, which in a few left the potential's cell as it was.", "In our tests the cohesive energies of 22 transition metals missed by 0.4 eV per atom on average, and a compound carries its elements' errors in proportion.", "The states at the Fermi level are averaged over about 0.1 eV.", "A label such as Zr1 counts that element's sites, in the structure's order.", "The formation energy is relative to ω-Zr (lower in r²SCAN than its usual form) and fcc Pt."], "structure": {"cell": {"a": 3.336, "b": 10.803, "c": 9.472}, "sites": [["Zr", "4c", 0, 0.0758, 0.25], ["Zr", "8f", 0, 0.3686, 0.0445], ["Pt", "4c", 0, 0.7793, 0.25]], "relaxed_in": "r²SCAN", "before_relaxation": {"source": "a calculated one from the Alexandria database", "space_group": "Cmcm", "cell": {"a": 3.328, "b": 10.827, "c": 9.499}, "sites": [["Zr", "4c", 0, 0.0727, 0.25], ["Zr", "8f", 0, 0.3683, 0.0418], ["Pt", "4c", 0, 0.779, 0.25]]}}, "values": {"formation_energy_eV_per_atom": -0.609, "energy_above_hull_meV_per_atom": 21, "cohesive_energy_eV_per_atom": 6.3, "band_gap_eV": 0.0, "states_at_fermi_level_per_eV_per_atom": 0.99, "unenhanced_sommerfeld_coefficient_mJ_per_K2_per_mol_of_atoms": 2.33, "density_g_per_cm3": 9.12, "volume_Å3_per_atom": 21.33, "magnetic_order": "none", "formation_energy_with_spin_orbit_eV_per_atom": -0.609, "band_gap_with_spin_orbit_eV": 0.0, "states_at_fermi_level_with_spin_orbit_per_eV_per_atom": 1.01, "dimensions_of_bonding": 3, "is_polar": false, "nearest_neighbours_Å": {"Zr–Pt": 2.74}, "neighbours": {"Zr1": "3 Pt (2 at 2.76 and 1 at 3.20 Å, the nearest two 74° apart) and 12 Zr at 3.31 to 3.71 Å", "Zr2": "3 Pt (2 at 2.74 and 1 at 3.21 Å) and 10 Zr at 2.96 to 3.71 Å", "Pt": "9 Zr (6 at 2.74 to 2.76 and 3 at 3.20 to 3.21 Å)"}, "shortest_distances_of_other_pairs_Å": {"Pt–Pt": 3.34}, "lowest_mixture_of_other_formulas": [{"formula": "Zr2Pt", "space_group": "I4/mcm", "share_of_atoms": 0.75, "formation_energy_eV_per_atom": -0.825, "structure_is_by_analogy": true}, {"formula": "Zr", "share_of_atoms": 0.25}], "energy_above_that_mixture_meV_per_atom": 10}, "notes_on_the_results": {"notes": ["The crystal lies 21 meV per atom above another structure of this formula, one from our own calculations in space group I-42m. That structure has a formation energy of −0.630 eV per atom and 21.0 Å³ per atom, and is listed with 16 atoms in its primitive cell. On its own mesh of k-points, that structure's gap is zero in r²SCAN.", "No lower state came from starting with parallel or opposed spins."]}, "run_times": {"relaxation_and_ground_state": ["The learned potential PET-MAD, first guess at the structure, which DFT may not use (8 atoms): 11 s on 4 vCPUs (AMD EPYC).", "r²SCAN single point, 15 runs (8 atoms): from 10 s (192 k-points, light settings) to 39 s (192 k-points, spin-polarised, light settings) on 4 vCPUs, summing to 5.1 min.", "r²SCAN single point, 4 runs (16 atoms, 96 k-points, spin-polarised, light settings): 11 to 16 s each on 16 vCPUs (AMD EPYC), summing to 53 s.", "r²SCAN relaxation (8 atoms, 288 k-points, 7 steps): 13 s on 16 vCPUs (AMD EPYC).", "r²SCAN single point with band energies (8 atoms, 288 k-points, bands at 238 k-points): 11 s on 16 vCPUs (AMD EPYC).", "r²SCAN single point with density of states (8 atoms, 108 k-points, 864-point k-mesh for the density of states): 17 s on 4 vCPUs (AMD EPYC).", "r²SCAN+SOC single point with density of states (8 atoms, 108 k-points, 864-point k-mesh for the density of states): 20 s on 16 vCPUs (AMD EPYC).", "Together these used 48 vCPU-minutes."]}}